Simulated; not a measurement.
{"fragment": "CCCHC(CF2)O", "formula": "C5HOF2", "face": "θ-CuAl₂(101)", "about": "Part of a network of reactions for the thermal atomic layer deposition of CuAl2 on itself. The slab was cut from the crystal at rev-vdW-DF2's lattice (a = 6.044, c = 4.870 Å), and is 6.3 Å thick, with its lowest 42% of atoms held and Al and Cu outermost. In rev-vdW-DF2 its surface energy is 20% above that of the lowest face that was tried, (001), at chemical potentials midway between those of the film's equilibria with its two neighbouring solids. In rev-vdW-DF2's tests of this slab with Cl, CO and an adatom, a finer k-mesh than the energies' moved an energy of adsorption by up to 0.03 eV (2.5%), a wider cell (where the site was the same) by 0.01 eV (1.1%), and more held layers by 0.11 eV (10.4%), where the percentages are of those energies' mean size. By rev-vdW-DF2's static energies this ending would take up more Al even at the film's Al-poor limit, so a lone fragment here binds to a face that would probably be partly covered. The film is taken to be this form of the crystal, though it may grow in another, or be amorphous.", "method": "Plane-wave PAW DFT. rev-vdW-DF2 made the structures and vibrations, from starts that learned potentials proposed, and r²SCAN+rVV10, optB88-vdW and RPBE are single points on those structures. optB88-vdW is close kin to rev-vdW-DF2, so their agreement shows little, and RPBE has no dispersion, so it binds large fragments too weakly. A star marks what is adsorbed. Each fragment is alone in its cell on a clean face, where a film that grows is crowded and rough. Energies are electronic, with no zero-point energy unless they say so. The slab is Al48Cu24, with its lowest 30 atoms held, in a cell of 1.41 nm² by 22.5 Å, with a dipole correction. Its k-mesh is 2×2 shifted for structures and 3×3 shifted for energies, which are extrapolated from a Gaussian smearing of 0.2 eV. Each energy had a search for lower electronic states. rev-vdW-DF2's also tested for a magnet, and the other methods have spin only where it found one. Free molecules and solids were relaxed in rev-vdW-DF2 too, in cells and meshes of their own, and each method has one cutoff for them and the slab. Atoms count as bonded within 1.22 times the sum of their covalent radii plus 0.1 Å, and hollows of different stacking aren't told apart. Wavenumbers are with the slab held still, so by the reduced mass the stretch of a bond to one of its atoms is too low, by up to about half where that atom is much the lighter.", "search": "The learned potential PET-MAD relaxed 112 starts, which were made by docking it at random sites. It then tried 96 changes to the lowest. Another learned potential relaxed 144 more starts. DFT relaxed 5 of the proposed structures.", "known_errors": ["Against 9 binding energies of H, O and small molecules on Ru, Rh and Ir, derived from measurements, the mean absolute error was 0.33 eV (29% of the mean size) in rev-vdW-DF2, 0.49 (43%) in r²SCAN+rVV10, 0.33 (29%) in optB88-vdW and 0.29 (25%) in RPBE. In rev-vdW-DF2, all of them were too strong. RPBE's error is mostly that of NH₃ and two alkanes, which it binds too weakly or not at all. In rev-vdW-DF2, 7 differences between them of over 0.2 eV (0.61 on average) were 25% off, and 100% had the right sign. So rev-vdW-DF2 missed our pass mark (0.2 eV and 25%, with differences under 50% off and 85% right in sign). Trends between faces are barely tested. No measured case had a halogen, a precursor or a large ligand, or was on Mo or a compound.", "A random 75 early fragments were searched again, about three times as hard and from another seed. In rev-vdW-DF2 that found a state over 0.1 eV lower (3% of a mean formation energy) in 6 of them, by at most 0.8 eV. The larger ones among them had had about 50 to 65 starts on PET-MAD, where later ones have 112."], "first_starts_that_became_something_else_on_PET-MAD": {"CCCHC(CF)O* + F*": 20, "cyclo[C(O)CFCCCH]* + F*": 1, "cyclo[C(O)CF2CCCH]*": 1, "cyclo[C(CF2)CH(CC)O]*": 1, "others": 1}, "formation_energy_eV": {"reaction": "5 CH4(g) + H2O(g) + 2 HF(g) → CCCHC(CF2)O* + 11.5 H2(g)", "rev-vdW-DF2": 7.98, "r²SCAN+rVV10": 8.98, "optB88-vdW": 7.67, "RPBE": 10.07, "range": "2.40 eV, 28% of their mean size (1.31 eV without RPBE)", "signs": "agree"}, "in_rev-vdW-DF2": {"bonded": "C to 3 Al; C to 1 Al and 1 Cu; C to 1 Cu; O to 2 Al", "bonds_to_the_slab_Å": {"C1–Al(s)": [2.0, 2.0, 2.09], "C2–Al(s)": [2.02], "C2–Cu(s)": [2.25], "C3–Cu(s)": [2.28], "O6–Al(s)": [1.97, 1.98]}, "own_bonds_Å": {"C1–C2": 1.44, "C2–C3": 1.4, "C3–H4": 1.1, "C3–C5": 1.46, "C5–O6": 1.4, "C5–C7": 1.34, "C7–F8": 1.33, "C7–F9": 1.33}, "bader_charge_e": -3.5, "bader_charges_e": {"C1": -1.81, "C2": -0.64, "C3": -0.09, "H4": 0.06, "C5": 0.53, "O6": -1.41, "C7": 1.13, "F8": -0.63, "F9": -0.63}, "work_function_eV": {"clean": 4.6, "with_it": 4.62}, "d_band_centre_of_the_bonded_atoms_when_clean_eV": -3.3, "largest_move_of_a_slab_atom_Å": 0.69, "wavenumbers_cm-1": "35 66 106 169 179 200 302 349 385 418 434 469 530 546 571 594 635 810 820 1003 1061 1176 1231 1263 1400 1685 3028", "poses_and_their_eV_above_it_on_the_structures_mesh": [["C to 3 Al; C to 1 Al and 1 Cu; C to 1 Cu; O to 2 Al", 0.0], ["C to 4 Al; C to 1 Al and 1 Cu; O to 1 Al", 0.13], ["C to 3 Al; C to 1 Al and 1 Cu; C to 1 Cu; O to 1 Al", 0.17], ["C to 3 Al; C to 1 Al and 1 Cu; C to 1 Cu; O to 1 Al; C to 1 Al", 0.41], ["C to 2 Al and 1 Cu; C to 1 Cu; O to 1 Al; C to 1 Al", 0.61]], "structure_Å": "C1 0.00 0.00 0.10; C2 1.19 0.52 0.72; C3 2.04 0.02 1.71; H4 1.79 -0.84 2.35; C5 3.17 0.85 2.09; O6 3.51 1.87 1.19; C7 3.92 0.70 3.20; F8 4.98 1.44 3.50; F9 3.70 -0.24 4.11; Al(s) 0.76 -0.23 -1.84; Al(s) -1.30 1.43 -0.42; Al(s) -1.06 -1.70 -0.01; Cu(s) 2.87 -0.57 -0.33; Al(s) 1.95 2.28 0.07; Al(s) 4.73 1.41 -0.30"}, "run_times": ["a search for a fragment's poses with the learned potential PET-MAD (81 atoms): 998 s on 16 vCPUs (Intel Xeon).", "relaxations with a learned potential, and not DFT (81 atoms): 12 s on one shared H100.", "rev-vdW-DF2 relaxation of a slab, 6 runs (72 to 81 atoms): 53 to 215 s each on 16 vCPUs (AMD EPYC, Intel Xeon).", "rev-vdW-DF2 single point on a slab, with a search for lower electronic states, 3 runs (72 to 81 atoms): 18 to 276 s each on 16 vCPUs (AMD EPYC, Intel Xeon).", "r²SCAN+rVV10 single point on a slab, with a search for lower electronic states, 2 runs (72 to 81 atoms): 152 to 307 s each on 16 vCPUs (Intel Xeon).", "optB88-vdW single point on a slab, with a search for lower electronic states, 2 runs (72 to 81 atoms): 28 to 61 s each on 16 vCPUs (AMD EPYC).", "RPBE single point on a slab, with a search for lower electronic states, 2 runs (72 to 81 atoms): 21 to 74 s each on 16 vCPUs (AMD EPYC, Intel Xeon).", "rev-vdW-DF2 force constants of an adsorbate by finite differences in the DFT code, 2 runs (81 atoms): 554 to 1,218 s each on 16 vCPUs (Intel Xeon)."]}